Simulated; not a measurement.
{"formula": "SrMnRuAs2", "space_group": "I-4m2", "property": "plasma frequency and Fermi velocity", "method": {"name": "r²SCAN", "program": "The DFT code and BoltzTraP2 26.3.1", "known_error": "In our tests on 28 metals, its plasma frequencies missed the measured ones by 13% in the median and were mostly too high, most of all in the magnets Fe and FeSn, at 1.7 and 2.6 times the measured."}, "notes": ["BoltzTraP2 interpolated the bands from 826 irreducible k-points. The sums over the Fermi surface are at 300 K, without spin–orbit coupling, averaged over magnetic domains. The plasma frequency is Drude's, unscreened. All electrons are taken to have one mean free path λ, which isn't calculated. Correlations that make electrons heavier are left out.", "These are the figures of the magnetic order that is given, and can change much with that order.", "The remaining notes are on the crystal's structure and ground state.", "r²SCAN can give a metal moments that are too large, or that the real one lacks, and can choose the wrong order."], "caution": "The crystal's structure or ground state is in some doubt; see the notes after the results.", "values": {"plasma_frequency_eV": 2.57, "rms_fermi_velocity_1e5_m_per_s": 3.4, "resistivity_times_mean_free_path_1e-16_ohm_m2": 26.9, "lowest_plasma_frequency_eV": 2.02, "highest_plasma_frequency_eV": 2.8, "resistivity_times_mean_free_path_along_best_axis_1e-16_ohm_m2": 22.9, "resistivity_times_mean_free_path_along_worst_axis_1e-16_ohm_m2": 41.5}, "structure": {"cell": {"a": 4.011, "c": 12.456}, "sites": [["Sr", "2a", 0, 0, 0], ["Mn", "2c", 0, 0.5, 0.25], ["Ru", "2d", 0, 0.5, 0.75], ["As", "4e", 0, 0, 0.3653]], "relaxed_in": "r²SCAN", "starting_structure": "a calculated one from the Open Quantum Materials Database"}, "ground_state": {"method": "r²SCAN", "program": "dft", "energy_above_hull_meV_per_atom": 104, "magnetic_order": "antiferromagnetic"}, "notes_on_the_results": {"notes": ["The plasma frequency is 2.80 eV in the ab plane and 2.02 along c, with a root mean square of 2.57. On their own k-mesh, these sums have 0.44 states per eV and atom at the Fermi level.", "The resistivity times λ is 22.9 × 10⁻¹⁶ Ω m² in the ab plane and 41.5 along c, with a harmonic mean of 26.9.", "The remaining notes are on the crystal's structure and ground state.", "In its magnetic order, a distortion strains the crystal by up to 0.4% and shifts atoms by up to 0.02 Å, which is averaged out in the structure that is given."]}, "run_times": {"this_property": ["r²SCAN single point with band energies, 6 runs (10 atoms, 588 k-points, spin-polarised): from 44 s (bands at 121 k-points) to 86 s (bands at 320 k-points) on 16 vCPUs (AMD EPYC), summing to 6.7 min.", "BoltzTraP2, band interpolation and Boltzmann transport, 3 runs (10 atoms, 12 bands): from 4 s (121 irreducible k-points) to 7 s (826 irreducible k-points) on 4 vCPUs (AMD EPYC), summing to 15 s.", "Together these used 1.8 vCPU-hours."]}}